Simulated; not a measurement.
{"formula": "Mg2SnSiAs4", "space_group": "I-4", "property": "surface energy and band edges", "of": {"face": "(0 0 1)", "terminations": ["half a plane of As, with MgSi at 1.32 Å beneath it as cut", "half a plane of As, with MgSn at 1.51 Å beneath it as cut"]}, "method": {"name": "r²SCAN+rVV10 on a slab, with HSE06 for the band edges that are marked so", "program": "dft", "known_error": "In our tests on ten faces, ionisation energies were on average 0.4 eV off in HSE06 and 0.8 in r²SCAN, and up to 1.1 and 1.7 too low (MgO), and seven faces' affinities 0.3 and 0.4 eV off on average, and up to 0.9 and 1.2; the surface energy is untested."}, "notes": ["The band edges are the crystal's own, and leave out the face's states in the gap, which either side may hold.", "The cut leaves half of one plane on each side, and a face that ends in a whole plane can have very different values.", "The cut breaks 5.6 Mg–As (2.59 to 2.63 Å), 2.8 Si–As (2.35 Å) and 2.8 Sn–As (2.61 Å) bonds per nm², for the two new faces together.", "The slab's two sides differ, so its energy and stress are their means, and any pair of numbers is in the order of the terminations.", "The slab is bare and stoichiometric. A learned potential (PET-OMat) chose its cut and starting positions, from which r²SCAN+rVV10 relaxed it, with its middle held. A reconstruction may have been missed.", "The values leave out spin–orbit coupling.", "The remaining notes are on the crystal's structure and ground state.", "The gap in r²SCAN+rVV10 is typically 20 to 30% too narrow, by our tests."], "caution": "Some of these results are doubtful; see the notes after them.", "values": {"mean_surface_energy_J_per_m2": 1.0, "ionisation_energy_eV": [5.62, 5.46], "electron_affinity_eV": [4.03, 3.86], "ionisation_energy_hse06_eV": [5.8, 5.62], "electron_affinity_hse06_eV": [3.91, 3.73], "filled_surface_states_above_valence_top_eV": 0.43, "empty_surface_states_below_conduction_bottom_eV": 0.54, "mean_tensile_surface_stress_averaged_over_directions_N_per_m": 1.1, "outer_atoms_move_out_from_slab_middle_A": [{"As": {"least": 0.08, "greatest": 0.18}}, {"As": 0.1}]}, "structure": {"cell": {"a": 5.979, "c": 11.294}, "sites": [["Mg", "2a", 0, 0, 0], ["Mg", "2c", 0, 0.5, 0.25], ["Sn", "2b", 0, 0, 0.5], ["Si", "2d", 0, 0.5, 0.75], ["As", "8g", 0.2297, 0.268, 0.8665]], "relaxed_in": "r²SCAN+rVV10", "starting_structure": "a calculated one from the Open Quantum Materials Database", "slab": {"atoms": 64, "thickness_A": 22.6, "surface_cell": {"a": 5.98, "b": 11.96, "gamma": 90.0}}}, "ground_state": {"method": "r²SCAN+rVV10", "program": "dft", "energy_above_hull_meV_per_atom": 3, "magnetic_order": "none"}, "notes_on_the_results": {"notes": ["Relaxing forms new As–As bonds of 2.46 Å.", "It moves Si atoms by up to 1.3 Å, so the values are of a face that has rearranged, and may no longer end as it was cut.", "Another cut of this face gives 0.95 J/m², as the mean of its two sides."]}, "run_times": {"this_property": ["The learned potential PET-OMat, first guess at the structure, which DFT may not use (8 atoms): 11 s on 4 vCPUs (AMD EPYC).", "The learned potential PET-OMat, screening and relaxations of candidate slabs, 4 runs (at most 128 atoms): from 50 s (1 face) to 6.7 min (14 faces) on 16 vCPUs, summing to 10 min.", "r²SCAN+rVV10 single point, 31 runs: from 9 s (16 atoms, 40 k-points) to 5.0 min (64 atoms, 50 k-points, cell with vacuum) on 16 vCPUs (AMD EPYC), summing to 39 min.", "r²SCAN+rVV10 single point, 6 runs: from 9 s (8 atoms, 54 k-points) to 34 s (16 atoms, 40 k-points) on 4 vCPUs (AMD EPYC), summing to 2.0 min.", "r²SCAN+rVV10 relaxation in a fixed cell, 12 runs (cell with vacuum): from 26 s (24 atoms, 9 k-points, 7 steps) to 3.9 min (64 atoms, 21 k-points, 9 steps) on 16 vCPUs (AMD EPYC), summing to 22 min.", "r²SCAN+rVV10 single point with band energies, 3 runs (cell with vacuum): from 50 s (40 atoms, 9 k-points, bands at 20 k-points) to 3.4 min (64 atoms, 15 k-points, bands at 22 k-points) on 16 vCPUs (AMD EPYC), summing to 7.4 min.", "r²SCAN+rVV10 single point with band energies, 2 runs (8 atoms, bands at 1 k-point): 10 s (32 k-points) and 12 s (4×4×4 k-mesh) on 4 vCPUs (AMD EPYC).", "HSE06 single point with band energies (8 atoms, 4×4×4 k-mesh, bands at 3 k-points): 29 s on 16 vCPUs (AMD EPYC).", "HSE06 single point, 4 runs (cell with vacuum): from 5.9 min (24 atoms, 4 k-points) to 51 min (48 atoms, 6 k-points) on 16 vCPUs (AMD EPYC), summing to 99 min.", "HSE06 single point (48 atoms, 8 k-points, cell with vacuum): 56 min on 32 vCPUs (AMD EPYC).", "Together these used 77 vCPU-hours.", "These runs were for 6 cuts of its faces together."]}}